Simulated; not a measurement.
{"formula": "NpPd2Si2", "space_group": "I4/mmm", "property": "a calculation that gave no result", "of": {"calculation": "a slab", "settings": {"faces": 3, "most_electrons": 2100, "hybrid_electrons": 1200, "states": true, "thickness": 12, "hybrid": false}, "face": "(0 0 1)", "cut": "3 of 3"}, "method": {"name": "a slab, for the crystal as relaxed in r²SCAN", "program": "dft"}, "notes": ["The remaining notes are on the crystal's structure and ground state.", "A partly filled 5f shell has several states in r²SCAN, and a calculation can end in one that is up to 0.1 eV per atom above the lowest, with another gap and another ranking of the magnetic orders. In our tests, r²SCAN's volumes for metals with moments on uranium, plutonium or americium ran from 6% too small to 15% too large.", "The ground state's moments on neptunium are the spins alone, without the orbital moments that spin–orbit coupling brings. The real moments on neptunium, and their order, may be quite different, and in many such metals they vanish.", "DFT can miss strong correlation in the 5f bands of neptunium, so the real states at the Fermi level may be quite different.", "r²SCAN can give a metal moments that are too large, or that the real one lacks, and can choose the wrong order."], "caution": "The crystal's structure or ground state is in some doubt; see the notes after the results.", "structure": {"cell": {"a": 4.161, "c": 10.06}, "sites": [["Np", "2a", 0, 0, 0], ["Pd", "4d", 0, 0.5, 0.25], ["Si", "4e", 0, 0, 0.3836]], "relaxed_in": "r²SCAN", "starting_structure": "a calculated one from the Materials Project"}, "ground_state": {"method": "r²SCAN", "program": "dft", "energy_above_hull_meV_per_atom": 0, "magnetic_order": "antiferromagnetic"}, "notes_on_the_results": {"notes": ["The slab of (0 0 1) gave no values. A run needed more time or memory than it was given.", "The remaining notes are on the crystal's structure and ground state.", "Learned potentials relaxed some other structures of this formula and put them higher, and DFT didn't calculate them, so one may still be lower.", "In its magnetic order, a distortion strains the crystal by up to 0.7%, which is averaged out in the structure that is given."]}, "run_times": {"this_calculation": ["The learned potential PET-OMat, first guess at the structure, which DFT may not use (10 atoms): 9 s on 4 vCPUs (Intel Xeon).", "The learned potential PET-OMat, screening and relaxations of candidate slabs, 4 runs (at most 96 atoms): from 48 s (1 face) to 1.9 min (12 faces) on 16 vCPUs, summing to 4.7 min.", "r²SCAN relaxation in a fixed cell, 3 runs (spin-polarised, cell with vacuum): from 25 min (20 atoms, 45 k-points, 5 steps) to 46 min (40 atoms, 36 k-points, 4 steps) on 16 vCPUs (Intel Xeon), summing to 1.7 h.", "r²SCAN relaxation in a fixed cell, 3 runs (spin-polarised, cell with vacuum): from 26 min (30 atoms, 45 k-points, 4 steps) to 3.9 h (60 atoms, 25 k-points, 5 steps) on 32 vCPUs (AMD EPYC), summing to 7.3 h.", "r²SCAN single point, with its SCF unconverged, 5 runs (spin-polarised): from 19 min (10 atoms, 1,183 k-points) to 33 min (30 atoms, 91 k-points, cell with vacuum) on 16 vCPUs (Intel Xeon), summing to 2.2 h.", "r²SCAN single point, with its SCF unconverged, 4 runs (60 atoms, spin-polarised, cell with vacuum): from 74 min to 2.0 h (both of those: 52 k-points) on 32 vCPUs, summing to 7.0 h.", "r²SCAN single point, 7 runs (spin-polarised): from 10 min (10 atoms, 1,521 k-points) to 30 min (20 atoms, 585 k-points) on 32 vCPUs (AMD EPYC), summing to 2.2 h.", "r²SCAN single point (10 atoms, 1,183 k-points, spin-polarised): 6.3 min on 16 vCPUs (AMD EPYC).", "r²SCAN relaxation in a fixed cell, with its SCF unconverged, 3 runs (spin-polarised, cell with vacuum): from 12 min (30 atoms, 45 k-points) to 1.7 h (60 atoms, 27 k-points) on 16 vCPUs, summing to 2.8 h.", "r²SCAN single point, out of memory, 2 runs (60 atoms, spin-polarised, cell with vacuum): 3 s (49 k-points) and 4 s (52 k-points) on 32 vCPUs (Intel Xeon).", "Together these used 639 vCPU-hours."]}}